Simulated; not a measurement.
{"formula": "TaS2", "space_group": "R3m", "property": "phonon-limited electrical resistivity", "method": {"name": "An attempt at harmonic phonons and their coupling to each spin's electrons by linear response in PBEsol, without spin–orbit coupling", "program": "dft", "known_error": "It leaves out magnons and disorder of the spins, and in our tests it gave 0.24 to 0.79 times the measured resistivities of seven magnets that are ordered at 300 K, and Fe's current a polarisation of 21%, against 77% measured in a film (arXiv:2412.20531)."}, "notes": ["It's in PBEsol since the DFT code's linear response in r²SCAN doesn't take magnets."], "caution": "The crystal's structure or ground state is in some doubt; see the notes after the results.", "structure": {"cell": {"a": 3.344, "c": 36.002}, "sites": [["Ta", "3a", 0, 0, 0], ["Ta", "3a", 0, 0, 0.166], ["S", "3a", 0, 0, 0.2909], ["S", "3a", 0, 0, 0.4564], ["S", "3a", 0, 0, 0.5423], ["S", "3a", 0, 0, 0.7091]], "relaxed_in": "r²SCAN+rVV10", "starting_structure": "a calculated one from the Materials Project"}, "values": {"resistivity_300K_microohm_cm": null}, "ground_state": {"method": "r²SCAN+rVV10", "program": "dft", "energy_above_hull_meV_per_atom": 6, "magnetic_order": "ferromagnetic", "kind_of_order_is_decided_in_this_method": false}, "notes_on_the_results": {"notes": ["No value is given. PBEsol loses its moments, so the response would be of another state than the ground state's. Either state may be the real one.", "The remaining notes are on the crystal's structure and ground state.", "The crystal lies 6 meV per atom above another structure of this formula, a measured one (COD 9007815) in space group P6_3/mmc.", "The magnetic order is undecided, since a rougher run with opposed spins, which are slight within the atomic spheres, ended near or below parallel spins and wasn't followed up. DFT often gives a metal weak moments that the real one lacks, so this one's may not be real."]}, "run_times": {"this_property": ["PBEsol single point (6 atoms, 100 k-points, spin-polarised): 7 s on 4 vCPUs (AMD EPYC).", "PBEsol relaxation (6 atoms, 361 k-points, 8 steps): 12 s on 4 vCPUs (AMD EPYC).", "PBEsol relaxation, 2 runs (6 atoms, 1,024 k-points): 10 s (spin-polarised, 2 steps) and 11 s (6 steps) on 16 vCPUs (AMD EPYC).", "Together these used 6.9 vCPU-minutes."]}}